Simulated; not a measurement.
{"formula": "C16H14Cl2Mo2N6O5", "space_group": "P-1", "property": "effective masses", "method": {"name": "r²SCAN+rVV10 without spin–orbit coupling or phonons, as the bare bands' conductivity masses, averaged over each edge's carriers at 300 K", "program": "The DFT code and BoltzTraP2 26.3.1"}, "notes": ["A carrier's mass is the harmonic mean over directions.", "The distance to the next band is the least at one k-point, among the states within 0.1 eV of the edge.", "Values are capped at 50 mₑ. A heavier mass is only rough, and the interpolation's noise can make it far too light.", "Coordinates of k are in the reciprocal axes of the conventional cell.", "The remaining notes are on the crystal's structure and ground state.", "In a crystal of molecules, the gap in r²SCAN+rVV10 was typically 35 to 45% narrower than by G₀W₀ in our tests."], "structure": {"cell": {"a": 7.573, "b": 7.721, "c": 9.938, "alpha": 69.36, "beta": 83.63, "gamma": 73.86}, "sites": [["Mo", "2i", 0.1041, 0.0454, 0.1428], ["C", "2i", 0.0409, 0.6225, 0.2855], ["C", "2i", 0.0482, 0.5229, 0.6533], ["C", "2i", 0.2131, 0.1514, 0.6737], ["C", "2i", 0.226, 0.4771, 0.6013], ["C", "2i", 0.2278, 0.5901, 0.2293], ["C", "2i", 0.3099, 0.2888, 0.6109], ["C", "2i", 0.3636, 0.4236, 0.23], ["C", "2i", 0.4865, 0.5112, 0.8388], ["O", "1a", 0, 0, 0], ["O", "2i", 0.0702, 0.7708, 0.8367], ["O", "2i", 0.2791, 0.1401, 0.0483], ["N", "2i", 0.0415, 0.1944, 0.7245], ["N", "2i", 0.2924, 0.745, 0.1645], ["N", "2i", 0.4649, 0.6809, 0.1238], ["H", "2i", 0.0214, 0.3313, 0.3537], ["H", "2i", 0.2721, 0.0024, 0.6839], ["H", "2i", 0.2969, 0.5889, 0.5522], ["H", "2i", 0.3533, 0.2776, 0.2735], ["H", "2i", 0.3499, 0.586, 0.8623], ["H", "2i", 0.4489, 0.2463, 0.5723], ["H", "2i", 0.4569, 0.2274, 0.9341], ["Cl", "2i", 0.2201, 0.969, 0.3796]], "relaxed_in": "r²SCAN+rVV10", "starting_structure": "a measured one from the Crystallography Open Database"}, "values": {"electron_mass_mₑ": 11, "electron_masses_by_direction_mₑ": {"at 14° from the normal to the ab plane": 4.6, "at 14° from b": 25, "at 3° from the normal to the bc plane": "over 50"}, "electron_density_of_states_mass_mₑ": 12, "effective_density_of_conduction_states_at_300_K_per_cm3": 1.1e+21, "conduction_bottom_at": "zone-boundary point k = (0.5, 0, 0.5)", "distance_to_the_next_conduction_band_eV": 0.56, "hole_mass_mₑ": 5.5, "hole_masses_by_direction_mₑ": {"at 8° from a": 2.5, "at 7° from c": 8.8, "at 7° from the normal to the ac plane": 31}, "hole_density_of_states_mass_mₑ": 6.0, "effective_density_of_valence_states_at_300_K_per_cm3": 3.7e+20, "valence_top_at": "zone-boundary point k = (0.5, 0, 0)", "distance_to_the_next_valence_band_eV": 0.06}, "ground_state": {"method": "r²SCAN+rVV10", "program": "dft", "energy_above_hull_meV_per_atom": 232, "magnetic_order": "none"}, "notes_on_the_results": {"notes": ["Electrons, whose edge lies at the zone-boundary point k = (0.5, 0, 0.5): 4.64 mₑ at 14° from the normal to the ab plane, 24.6 at 14° from b and 81 at 3° from the normal to the bc plane, with a harmonic mean of 11.2. Their density-of-states mass, with all bands and valleys, is 12.4 mₑ. At the edge's own wavevector, the next band lies 0.69 eV higher. Among the states within 0.1 eV of the edge, that vertical distance falls to about 0.56 eV."], "on_the_method": {"known_error": "We have no test on crystals of molecules or on bands as narrow as its electrons' and holes', whose masses depend strongly on the functional, and whose real carriers often hop as small polarons."}}, "run_times": {"this_property": ["r²SCAN+rVV10 single point with band energies, 6 runs (45 atoms, 18 k-points): from 5 s (bands at 1 k-point) to 42 s (bands at 320 k-points) on 16 vCPUs (AMD EPYC), summing to 2.3 min.", "BoltzTraP2, band interpolation and Boltzmann transport (45 atoms, 4 bands, 335 irreducible k-points): 4 s on 4 vCPUs (AMD EPYC).", "Together these used 37 vCPU-minutes."]}}